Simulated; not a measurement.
{"formula": "Cs5AgF", "space_group": "C2/c", "property": "band gap", "method": {"name": "HSE06, without phonons or spin–orbit coupling", "program": "dft", "known_error": "In our tests HSE06 left no gap in two magnets that are measured to have one of about 1 eV or more."}, "notes": ["The calculation keeps the crystal's symmetry, so it could miss a gap that needs orbitals or charges to order, or atoms to pair.", "The remaining notes are on the crystal's structure and ground state.", "r²SCAN can give a metal moments that are too large, or that the real one lacks, and can choose the wrong order."], "caution": "The crystal's structure or ground state is in some doubt; see the notes after the results.", "values": {"band_gap_eV": 0.0}, "structure": {"cell": {"a": 13.994, "b": 13.411, "c": 13.953, "beta": 119.71}, "sites": [["Cs", "4e", 0, 0.6531, 0.25], ["Cs", "8f", 0.0946, 0.2624, 0.1571], ["Cs", "8f", 0.167, 0.0214, 0.4179], ["Ag", "4c", 0.25, 0.25, 0], ["F", "4e", 0, 0.1364, 0.25]], "relaxed_in": "r²SCAN", "starting_structure": "a calculated one from the Alexandria database"}, "ground_state": {"method": "r²SCAN", "program": "dft", "energy_above_hull_meV_per_atom": 67, "band_gap_eV": 0.0, "magnetic_order": "ferromagnetic", "kind_of_order_is_decided_in_this_method": false}, "notes_on_the_results": {"notes": ["Neither spin has a gap at the Fermi level in HSE06.", "The remaining notes are on the crystal's structure and ground state.", "The magnetic order is undecided, since a rougher run with opposed spins, which are slight within the atomic spheres, ended near or below parallel spins and wasn't followed up."]}, "run_times": {"this_property": ["HSE06 single point with band energies (14 atoms, 9 k-points, bands at 13 k-points, spin-polarised): 1.9 min on 32 vCPUs (Intel Xeon).", "PBEsol+U single point (14 atoms, 4 k-points, spin-polarised): 24 s on 4 vCPUs (Intel Xeon).", "HSE06 single point (14 atoms, 9 k-points, spin-polarised): 56 s on 32 vCPUs (Intel Xeon).", "Together these used 92 vCPU-minutes."]}}